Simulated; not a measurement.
{"material": "amorphous Si₅₄Li₃₀Al₁₆ oxide", "nominal_atomic_percent": {"Al": 6.48, "Li": 12.15, "O": 59.51, "Si": 21.86}, "how_its_cells_were_made": "The learned potential PET-MAD-S 1.6 cooled 6 melts of about 100 atoms (starting temperature 3900 to 4400 K) at 110 to 120 K/ps, with its pressure corrected to DFT's, to 45% of their starting temperature, and then to 300 K in a few ps. VASP, in r²SCAN+rVV10 without spin, then relaxed each glass's atoms and volume at 0 K. Springs kept the hot anions from pairing. So fast a quench leaves more disorder than a real glass has, and the composition may really crystallise or unmix.", "cell": "Number 6 of 6. One cell's values scatter about the glass's.", "atoms_in_the_cell": {"Al": 7, "Li": 13, "O": 61, "Si": 22}, "structure": {"method": "A learned potential's quench, last relaxed in r²SCAN+rVV10 by our DFT code.", "cubic_cell_side_angstrom": 10.764, "positions_angstrom": {"Al": [[9.05, 10.54, 2.79], [8.85, 7.5, 2.33], [4.97, 1.74, 9.33], [7.69, 3.08, 9.95], [6.25, 9.13, 2.16], [1.17, 3.08, 6.37], [7.78, 4.5, 6.32]], "Li": [[10.34, 3.17, 10.04], [1.24, 1.08, 8.23], [4.15, 7.45, 7.74], [8.08, 9.42, 0.02], [0.57, 0.34, 5.14], [6.13, 2.09, 6.19], [7.81, 7.5, 4.99], [4.56, 6.06, 2.12], [3.62, 1.01, 6.6], [6.38, 0.94, 1.14], [4.07, 4.44, 9.93], [3.34, 2.72, 4.42], [2.09, 6.15, 7.67]], "O": [[4.48, 9.56, 5.11], [10.17, 4.36, 4.99], [7.05, 7.02, 10.47], [4.84, 6.9, 5.68], [3.68, 2.41, 10.28], [5.67, 10.63, 2.94], [6.65, 0.18, 5.5], [5.33, 7.8, 1.49], [9.29, 5.84, 9.83], [0.7, 9.7, 8.13], [5.57, 5.17, 3.78], [0.3, 9.86, 10.7], [2.5, 6.21, 1.8], [7.87, 5.5, 4.85], [6.24, 9.92, 0.35], [4.75, 5.68, 0.22], [6.76, 9.47, 8.56], [2.12, 0.73, 1.09], [9.42, 7.9, 3.94], [0.71, 5.17, 0.16], [9.14, 5.0, 7.26], [8.75, 3.27, 0.62], [2.26, 3.43, 1.29], [9.99, 2.64, 2.96], [0.57, 7.45, 9.6], [0.53, 9.19, 5.52], [7.64, 6.98, 8.03], [3.63, 5.0, 8.17], [8.12, 9.14, 2.02], [8.93, 2.47, 8.85], [10.76, 10.46, 2.43], [7.1, 4.59, 9.26], [10.55, 6.85, 6.01], [4.83, 8.14, 9.66], [4.58, 1.46, 4.92], [9.07, 10.66, 4.54], [2.04, 8.91, 1.76], [2.49, 8.04, 7.09], [5.0, 2.6, 7.75], [6.41, 1.98, 10.26], [8.15, 1.12, 2.05], [2.13, 0.06, 6.46], [7.51, 3.58, 2.95], [3.69, 7.64, 3.49], [1.01, 4.75, 6.92], [3.86, 4.26, 5.64], [1.16, 7.35, 3.76], [10.63, 2.06, 6.87], [8.17, 8.89, 6.42], [2.63, 2.61, 7.15], [1.37, 2.79, 4.59], [10.11, 7.26, 1.17], [0.68, 4.77, 2.82], [1.06, 2.14, 9.9], [6.3, 8.2, 3.86], [7.99, 2.76, 6.34], [6.09, 4.75, 6.51], [7.74, 6.17, 2.34], [8.68, 0.44, 7.15], [4.62, 0.04, 9.1], [9.17, 8.89, 9.11]], "Si": [[0.19, 3.6, 3.8], [7.75, 6.03, 9.37], [5.31, 0.11, 4.51], [5.43, 7.08, 0.06], [1.58, 4.87, 1.5], [8.59, 2.68, 2.1], [5.11, 5.3, 5.38], [1.12, 10.21, 1.32], [5.55, 9.63, 9.66], [0.02, 7.85, 4.77], [1.64, 9.35, 6.79], [9.07, 2.02, 7.32], [7.23, 5.11, 3.42], [10.39, 5.29, 6.32], [8.16, 10.45, 5.83], [4.84, 8.09, 4.54], [10.53, 6.46, 10.62], [7.97, 8.57, 8.02], [3.85, 3.7, 7.28], [2.3, 7.6, 2.67], [0.04, 8.98, 9.38], [2.24, 2.13, 0.2]]}}, "density": {"method": "The volume that VASP's r²SCAN+rVV10 gave after the learned potential's quench.", "known_error": "It was 4% from the measured density (root mean square) in 45 oxide glasses and dense films.", "g_per_cm3": 2.49}, "thermal_conductivity": {"method": "Calculated by the harmonic theory of Allen and Feldman, in r²SCAN+rVV10 without spin, by our plane-wave PAW DFT code. That relaxed the cell's atoms again at its volume, to 0.003 eV/Å, and found its force constants by perturbation theory, at 500 eV and Γ. They were interpolated to 4×4×4 wavevectors, with the long-ranged forces of the Born charges. A mode's diffusivity sums its couplings to the others by the heat flux, and we gave that sum's delta function a Gaussian's standard deviation of 1.4 meV, which is four spacings of the lower half of the modes. The modes have Bose–Einstein statistics, and the structure is frozen at every temperature. Anharmonicity, the long free paths of sound waves, any electrons' heat and a film's interfaces are left out.", "known_error": "It usually reads low, and it failed its check on films. For about 55 bulk oxide glasses at room temperature, it gave a median 0.8 of the measured value, and 0.65 to 1.1 for eight in ten. About a quarter of those were measured as diffusivities, which we multiplied by our own heat capacities. For 19 oxide and nitride films the median was 0.8 too, but that range was 0.5 to 1.6, and it predicted the changes between one laboratory's films no better than assuming none. In–Zn and In–Ga–Zn oxides read 0.45 to 0.75, and no oxide of Hf or Zr could be checked. Other temperatures are nearly unchecked, and the cold values can be much lower still, as Si₃N₄'s was at 100 K.", "at_300_k_w_per_m_k": 1.06, "along_x_y_and_z_at_300_k_w_per_m_k": [0.964, 1.17, 1.05], "by_temperature_w_per_m_k": {"100 K": 0.494, "150 K": 0.714, "200 K": 0.87, "250 K": 0.981, "300 K": 1.06, "400 K": 1.17, "500 K": 1.24, "600 K": 1.29}}, "dielectric_response": {"method": "Perturbation theory in r²SCAN+rVV10 by our DFT code, on a shifted 2×2×2 mesh, with the ions' part from the harmonic modes at Γ. One soft mode can dominate that part in a cell.", "known_error": "These weren't themselves checked against measurements. In 356 oxide cells both constants were a median 2% above those of a method in VASP, whose static constant erred by about 25% against measured oxides. That one was 1.6 to 1.8 times too high for five of nine films with much La or Zr, and only 0.4 to 0.6 of the four highest measured constants, those of Nb₂O₅, SrTa₂O₆, LaLuO₃ and a bismuth borate.", "electronic_dielectric_constant": 2.41, "static_dielectric_constant": 6.93, "mean_born_charges_e": {"Al": 2.67, "Li": 1.08, "O": -1.67, "Si": 3.14}}, "run_times": ["r²SCAN+rVV10 relaxation, perturbation theory with a field and Allen–Feldman sums in our DFT code (103 atoms): 504 s on 16 vCPUs (AMD EPYC)."]}